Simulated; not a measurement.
{"formula": "SrCoAgP", "space_group": "P4/nmm", "property": "Bader charges", "method": {"name": "r²SCAN, with Bader's analysis of the density", "program": "our DFT code", "known_error": "In our tests on over 100 crystals, our DFT code's and VASP's mean charges of an element differed by 0.01 e in the median, and by about 0.3 e at most, in perchlorates, where our DFT code's match a calculation with all the electrons."}, "notes": ["A Bader charge is not an oxidation state: in a salt it's usually smaller, and in an alloy it also counts how the atoms share the space.", "Our own script averages the atoms' charges, and gives any maximum of the density on a bond between two like atoms of a non-metal or metalloid to those atoms.", "Electrons between the atoms, as in an electride, count as an atom's unless the density has a maximum there.", "The remaining notes are on the crystal's structure and ground state.", "r²SCAN puts the magnetic metals Cr, Fe and Co too low in energy beside many of their compounds, so one that has been made can seem unstable, most of all where that element is among its competing phases.", "r²SCAN can give a metal moments that are too large, or that the real one lacks, and can choose the wrong order."], "caution": "The crystal's structure or ground state is in some doubt; see the notes after the results.", "values": {"mean_charges_e": {"Sr": 1.36, "Co": 0.1, "Ag": -0.47, "P": -0.99}, "mean_basin_volumes_Å3": {"Sr": 19.7, "Co": 11.8, "Ag": 26.6, "P": 22.4}}, "structure": {"origin_choice": 2, "cell": {"a": 3.823, "c": 11.028}, "sites": [["Sr", "2c", 0.25, 0.25, 0.2442], ["Co", "2a", 0.75, 0.25, 0], ["Ag", "2b", 0.75, 0.25, 0.5], ["P", "2c", 0.25, 0.25, 0.8985]], "relaxed_in": "r²SCAN", "starting_structure": "a calculated one from the Alexandria database"}, "ground_state": {"method": "r²SCAN", "program": "our DFT code", "energy_above_hull_meV_per_atom": 69, "magnetic_order": "antiferromagnetic", "kind_of_order_is_decided_in_this_method": false}, "notes_on_the_results": {"notes": ["The remaining notes are on the crystal's structure and ground state.", "The magnetic order is undecided, since the lowest states are too close to rank with confidence."]}, "run_times": {"this_property": ["Our DFT code, r²SCAN single point with Bader charges (16 atoms, 400 k-points, spin-polarised): 34 s on 16 vCPUs (AMD EPYC)."]}}